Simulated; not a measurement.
{"formula": "C21H15BrN2S", "space_group": "P-1", "property": "orbital make-up of the electronic states", "method": {"name": "r²SCAN+rVV10, with Löwdin's projections of the states", "program": "our DFT code", "known_error": "In our tests on 61 crystals, our DFT code and VASP agreed within 0.05 eV on a centre and 1 point on a share nine times in ten, but another choice of orbitals often changes a share by 10 to 60% of itself, and typically moves a centre by 0.1 eV, or by 0.3 for an early metal's d and 0.7 for a metal's p."}, "notes": ["Our DFT code projects the states on free atoms' orbitals, made orthogonal by Löwdin's method, and our own script averages over energy, so counts and shares are approximate.", "A shell's centre is the mean energy of the middle 80% of its filled states, over all its element's atoms, and its marks are the means around their 10% and 90% points. Its count includes its share of the bonds, so a formally empty shell has one too.", "Energies are from the valence-band top, and states are counted down to −12 eV. A shell may have gaps between its marks, so its centre is a mean and needn't be a level. Weight in a distant band can pull a mark far out, and the centre too.", "The shares of the highest filled and the lowest empty state are means over any states that are degenerate with them. Those within 0.3 eV can differ, since a flatter band nearby can outweigh that state.", "The rest of the states lies in shells that aren't named, such as most elements' outer s, or in no orbital, as between the atoms.", "These states are calculated without spin–orbit coupling, which would split Br 4p.", "The remaining notes are on the crystal's structure and ground state.", "In a crystal of molecules, the gap in r²SCAN+rVV10 was typically 35 to 45% narrower than by G₀W₀ in our tests."], "caution": "Some of these results are doubtful; see the notes after them.", "structure": {"cell": {"a": 9.694, "b": 10.031, "c": 10.207, "alpha": 71.03, "beta": 73.67, "gamma": 64.75}, "sites": [["C", "2i", 0.0296, 0.1985, 0.0023], ["C", "2i", 0.0025, 0.3227, 0.6418], ["C", "2i", 0.0179, 0.1773, 0.6459], ["C", "2i", 0.0343, 0.7431, 0.7352], ["C", "2i", 0.0532, 0.3244, 0.1531], ["C", "2i", 0.0876, 0.2949, 0.0211], ["C", "2i", 0.0619, 0.8663, 0.8876], ["C", "2i", 0.0939, 0.8391, 0.7542], ["C", "2i", 0.1321, 0.3532, 0.6347], ["C", "2i", 0.1636, 0.0615, 0.6422], ["C", "2i", 0.2556, 0.8616, 0.5195], ["C", "2i", 0.2664, 0.9659, 0.3899], ["C", "2i", 0.2772, 0.2373, 0.6321], ["C", "2i", 0.2935, 0.0915, 0.6354], ["C", "2i", 0.3212, 0.7063, 0.5215], ["C", "2i", 0.3353, 0.9177, 0.2666], ["C", "2i", 0.3646, 0.4516, 0.9919], ["C", "2i", 0.3887, 0.659, 0.3978], ["C", "2i", 0.3976, 0.7632, 0.2679], ["C", "2i", 0.4246, 0.3286, 0.0957], ["C", "2i", 0.4767, 0.7077, 0.1417], ["H", "2i", 0.0534, 0.1758, 0.8999], ["H", "2i", 0.0535, 0.7237, 0.6321], ["H", "2i", 0.0824, 0.8478, 0.3476], ["H", "2i", 0.1112, 0.5879, 0.3554], ["H", "2i", 0.0964, 0.3997, 0.1702], ["H", "2i", 0.1087, 0.9386, 0.9049], ["H", "2i", 0.157, 0.3471, 0.9344], ["H", "2i", 0.1201, 0.4664, 0.6323], ["H", "2i", 0.2187, 0.0859, 0.3855], ["H", "2i", 0.2784, 0.5599, 0.0088], ["H", "2i", 0.3192, 0.6235, 0.621], ["H", "2i", 0.3403, 1.0021, 0.1684], ["H", "2i", 0.3784, 0.2596, 0.6281], ["H", "2i", 0.4065, 0.001, 0.6323], ["H", "2i", 0.4368, 0.5394, 0.3997], ["N", "2i", 0.1802, 0.9129, 0.6423], ["N", "2i", 0.4209, 0.4299, 0.8594], ["S", "2i", 0.4425, 0.8213, 0.9744], ["Br", "2i", 0.3767, 0.3123, 0.2895]], "relaxed_in": "r²SCAN+rVV10", "starting_structure": "a measured one from the Crystallography Open Database"}, "values": {"filled_shells": {"C 2p": {"electrons_per_atom": 2.8, "centre_eV": -5.49, "lower_mark_eV": -10.1, "upper_mark_eV": -1.8}, "H 1s": {"electrons_per_atom": 0.7, "centre_eV": -6.58, "lower_mark_eV": -10.5, "upper_mark_eV": -4.0}, "N 2p": {"electrons_per_atom": 3.4, "centre_eV": -5.18, "lower_mark_eV": -10.3, "upper_mark_eV": -1.2}, "S 3p": {"electrons_per_atom": 3.8, "centre_eV": -4.44, "lower_mark_eV": -8.8, "upper_mark_eV": -2.3}, "Br 4p": {"electrons_per_atom": 4.9, "centre_eV": -3.75, "lower_mark_eV": -7.0, "upper_mark_eV": -1.9}}, "shares_within_0.3_eV_of_the_valence_band_top_percent": {"C 2p": 66, "N 2p": 28, "S 3p": 2, "Br 4p": 2, "the rest": 2}, "shares_within_0.3_eV_of_the_conduction_band_bottom_percent": {"C 2p": 70, "N 2p": 12, "S 3p": 11, "Br 4p": 1, "H 1s": 1, "the rest": 5}, "shares_of_the_highest_filled_state_percent": {"C 2p": 67, "N 2p": 26, "Br 4p": 2, "S 3p": 2, "the rest": 2}, "shares_of_the_lowest_empty_state_percent": {"C 2p": 69, "S 3p": 12, "N 2p": 11, "Br 4p": 2, "H 1s": 1, "the rest": 5}}, "ground_state": {"method": "r²SCAN+rVV10", "program": "our DFT code", "energy_above_hull_meV_per_atom": 246, "magnetic_order": "none"}, "notes_on_the_results": {"notes": ["What a shell has below the lowest energy that is counted, as in the 2s bands of N, O and F, is left out, so its count can be short. That limit may run through a band here, so the marks and centres of C 2p, H 1s and N 2p may depend on it.", "The remaining notes are on the crystal's structure and ground state.", "Its volume ends 7% smaller than in the measured structure from which it began. The calculation leaves out thermal and zero-point expansion."]}, "run_times": {"this_property": ["Our DFT code, r²SCAN+rVV10 single point with density of states (80 atoms, 3×3×3 k-mesh, 294-point k-mesh for the density of states): 14 min on 16 vCPUs (Intel Xeon)."]}}